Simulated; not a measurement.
{"formula": "TmNi2Si2", "space_group": "I4/mmm", "property": "Bader charges", "method": {"name": "r²SCAN, with Bader's analysis of the density", "program": "our DFT code", "known_error": "In our tests on ten compounds of lanthanides with 4f in the core, our DFT code's charge on the lanthanide was 0.03 to 0.08 e higher than VASP's, and no other element's differed by more."}, "notes": ["A Bader charge is not an oxidation state: in a salt it's usually smaller, and in an alloy it also counts how the atoms share the space.", "Our own script averages the atoms' charges, and gives any maximum of the density on a bond between two like atoms of a non-metal or metalloid to those atoms.", "Electrons between the atoms, as in an electride, count as an atom's unless the density has a maximum there.", "The remaining notes are on the crystal's structure and ground state.", "Tm is calculated as trivalent, with its 4f electrons held in the core, so their moment and levels are left out. Its PAW file is pslibrary's, regenerated with an added f projector that was set by agreement with VASP."], "structure": {"cell": {"a": 3.908, "c": 9.439}, "sites": [["Tm", "2a", 0, 0, 0], ["Ni", "4d", 0, 0.5, 0.25], ["Si", "4e", 0, 0, 0.3736]], "relaxed_in": "r²SCAN", "starting_structure": "a calculated one from the Materials Project"}, "values": {"mean_charges_e": {"Tm": 1.68, "Ni": -0.63, "Si": -0.21}, "mean_basin_volumes_Å3": {"Tm": 14.3, "Ni": 13.7, "Si": 15.2}}, "ground_state": {"method": "r²SCAN", "program": "our DFT code", "energy_above_hull_meV_per_atom": 0, "magnetic_order_without_4f_moments": "none"}, "run_times": {"this_property": ["Our DFT code, r²SCAN single point with Bader charges (5 atoms, 1,200 k-points): 17 s on 4 vCPUs (AMD EPYC)."]}}